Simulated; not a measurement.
{"formula": "Cs2CuMnCl6", "space_group": "P4/nmm", "property": "lattice thermal conductivity", "of": {"temperature_K": 600}, "method": {"name": "the phonons' Boltzmann equation with three-phonon, four-phonon and isotope scattering but none by spins, and wave-like tunnelling between branches, on forces from r²SCAN+U+rVV10", "program": "The DFT code, phono3py 4.13 and FourPhonon 1.3, with our own scripts for the force constants", "known_error": "In our tests near 300 K, some in PBEsol, crystals that were too anharmonic for this method or had imaginary modes came out at 0.3 to 4 times the measured value."}, "notes": ["The crystal is taken as perfectly ordered, and any mixing of its elements on one kind of site, as in a solid solution, would usually lower the conductivity, and greatly if their masses differ widely.", "The forces are those of the ferrimagnetic state that was calculated, at 0 K. Heat that the spins carry is left out, and so is their scattering of phonons. That scattering would lower the lattice's part, above all where the spins are disordered. In our test at 300 K, MnF₂, MnO and MnTe, and NiO and Fe₂O₃ with a U, came out at 0.7 to 1.4 times their measured conductivities, but Cr₂O₃ at 3.4 times.", "An element's sites are numbered in the order in which the structure lists them.", "Wavevectors q are in the reciprocal axes of the conventional cell.", "The remaining notes are on the crystal's structure and ground state.", "r²SCAN binds monovalent Cu in halides too weakly against divalent Cu and the metal, by 0.3 to 0.5 eV for each Cu atom in our tests against measurement. So it makes the real CuCl, CuBr and CuI unstable, and halides with less Cu too stable.", "r²SCAN+U+rVV10 can choose the wrong magnetic order, or give one to a crystal that really has none."], "caution": "Some of these results are doubtful; see the notes after them.", "structure": {"origin_choice": 2, "cell": {"a": 6.958, "c": 10.555}, "sites": [["Cs", "2a", 0.75, 0.25, 0], ["Cs", "2b", 0.75, 0.25, 0.5], ["Cu", "2c", 0.25, 0.25, 0.2492], ["Mn", "2c", 0.25, 0.25, 0.7501], ["Cl", "2c", 0.25, 0.25, 0.5244], ["Cl", "2c", 0.25, 0.25, 0.976], ["Cl", "8j", 0.014, 0.014, 0.2498]], "relaxed_in": "r²SCAN+U+rVV10 (U = 1.7 eV on Mn)", "starting_structure": "a calculated one from the Alexandria database"}, "values": {"conductivity_W_per_m_K": null}, "ground_state": {"method": "r²SCAN+U+rVV10", "program": "dft", "energy_above_hull_meV_per_atom": 7, "magnetic_order": "ferrimagnetic"}, "notes_on_the_results": {"notes": ["The conductivity isn't settled, since in displacements as large as thermal motion's at 600 K the cubic forces are 36.4% of the harmonic ones, and we trust force constants of the lattice at rest only up to 30%. The fitted force constants give no imaginary phonon.", "Its phonons' widths are on average 16.1% of their frequencies, counting none as over 100%, where we trust this perturbation theory only up to 8%. Without four-phonon scattering, whose calculated rates are unsure once they are so high, the mean width would be 9.2%. The solution itself came to 0.47 W/(m K), as a mean over directions. That and the figures below may be far off, and count as no values. In our tests, crystals that were too anharmonic mostly came out at 0.4 to 0.9 times their measured conductivities, but CuI at 4 times. The force constants were fitted to the forces in 32 randomly displaced supercells, with Born charges found by perturbation theory with PBEsol+U, on the crystal as relaxed in that, with a U of 7 eV on Cu and 3.9 eV on Mn.", "By direction, the solution came to 0.54 W/(m K) in the plane of a and b, and 0.32 along c.", "The heat capacity is 1.60 MJ/(m³ K). In displacements as large as classical thermal motion's, the cubic forces are 36% of the harmonic ones. The strongest bonds set that figure, which says little of a loosely held atom. Over all the modes, most of which carry little heat, the phonons' widths are on average 16.1% of their frequencies, and would be 9.2% without four-phonon scattering. Four-phonon collisions make 28% of the scattering of those that carry the heat.", "Half of the heat is carried by phonons below 38 cm⁻¹, and nine tenths below 108, in a spectrum that reaches 318 and whose widest gap runs from 280 to 300. Half is carried by free paths of over 3.4 nm, in modes that hold 1.2% of the heat capacity. Half is carried by phonons that are faster than 1.8 km/s, and half by those that live longer than 1.8 ps. These medians follow whichever modes still carry the heat, so more scattering can raise them.", "By frequency, in steps of 20 cm⁻¹ from zero, the shares of the heat are 17, 36, 17, 8, 10, 3, 2 and 2%, with 5% above 160. By branch, counted from the lowest at each wavevector, the first 6 carry 16, 21, 21, 4, 4 and 1%, and the other 54 together 32%.", "These are the 8 modes with the largest shares of the heat on this mesh of 405 wavevectors, each with its number of equivalent wavevectors, its frequency, speed and lifetime, and their joint share: branch 3 at q = (1/9, 0, 0), ×4, 22 cm⁻¹, 4.1 km/s, 8.6 ps, 7.1%; branch 3 at q = (1/9, 0, 1/5), ×8, 29 cm⁻¹, 3.6 km/s, 2.8 ps, 3.5%; branch 3 at q = (1/9, 1/9, 1/5), ×8, 35 cm⁻¹, 3.4 km/s, 3.1 ps, 2.9%; branch 3 at q = (0, 0, 1/5), ×2, 19 cm⁻¹, 2.9 km/s, 9.6 ps, 2.6%; branch 2 at q = (1/9, 1/9, 1/5), ×8, 23 cm⁻¹, 2.3 km/s, 5.3 ps, 2.4%; branch 2 at q = (1/9, 0, 1/5), ×8, 18 cm⁻¹, 2.1 km/s, 5.5 ps, 2.3%; branch 2 at q = (1/9, 1/9, 0), ×4, 19 cm⁻¹, 2.5 km/s, 8.2 ps, 2.1%; branch 3 at q = (1/9, 1/9, 0), ×4, 30 cm⁻¹, 3.6 km/s, 3.6 ps, 2.1%. The modes nearest Γ also stand for the longer waves that the mesh misses, so their shares, and those of the lowest frequencies, depend on the mesh. The four-phonon rates are sampled at random, so the lifetime and share of a mode that is scattered mostly that way can be far off.", "It would be 35% higher without four-phonon scattering, the same with one isotope of each element, and the same by relaxation times. Tunnelling between modes gives 42% of it, or 0.19 W/(m K), which is left out of the shares of the heat above. Our own correction for the longest sound waves, which phono3py's mesh samples poorly, gives 7% of the conductivity. In grains of 100 nm, whose walls scatter every phonon, it is 0.44 W/(m K), or 94% as much. That includes 0.19 W/(m K) of tunnelling, which was calculated again with the walls' scattering added to the modes' widths. Of the heat in those grains, tunnelling aside, half is carried below 42 cm⁻¹ and nine tenths below 115, and the lowest three branches carry 55%. With tunnelling, the conductivity within such a grain is 0.51 W/(m K) along a, 0.51 along b and 0.31 along c. Tunnelling isn't calculated again for the mean values without four-phonon scattering and with one isotope of each element, but is held at 0.19 W/(m K).", "By the fitted force constants, the lowest optical mode at Γ is 51 cm⁻¹, moving the atoms mostly along c, with 85% of its kinetic energy on Cu and 13% on Cl; and the lowest mode of the waves that double the cell, at Z, is 32 cm⁻¹, moving the atoms mostly perpendicular to c, with 50% of its kinetic energy on Cs (48% on Cs1) and 31% on Cl (20% on Cl3). Under 40 cm⁻¹ the fit can be off by tens of cm⁻¹, and can hide a weak instability. A mode can be low because its atoms are heavy, so these shares needn't show which atom is held most loosely.", "At 600 K its phonons are strongly damped. Heat then also shifts their frequencies, which is left out, and can change the value by a third or more.", "A separate calculation of its harmonic spectrum, by frozen waves, found no imaginary mode at its own wavevectors.", "The remaining notes are on the crystal's structure and ground state.", "The crystal's structure is within 0.1 Å of space group I4/mmm.", "The crystal's relaxation began in space group I4/mmm with 10 atoms in the primitive cell, and didn't keep that symmetry.", "The gap depends on the magnetic order: on the k-points of the final runs in r²SCAN+U+rVV10, an order with opposed spins at +5.7 meV per Mn has a gap about 0.4 eV wider than the given order's.", "The crystal has moments on Cu, which has no U, and in our tests on such compounds the gap in r²SCAN+U+rVV10 was typically a third of HSE06's."]}, "run_times": {"this_property": ["Drawing of randomly displaced supercells: 3 s on 4 vCPUs (AMD EPYC).", "r²SCAN+U+rVV10 single point, 34 runs (spin-polarised): from 2.4 min (160 atoms, 4 k-points) to 16 min (200 atoms, 8 k-points) on 16 vCPUs, summing to 4.7 h.", "r²SCAN+U+rVV10 single point, 2 runs (200 atoms, 10 k-points, spin-polarised): 9.1 to 11 min each on 32 vCPUs (Intel Xeon).", "PBEsol+U single point, 3 runs (40 atoms, spin-polarised): from 16 s (16 k-points) to 77 s (64 k-points) on 16 vCPUs (Intel Xeon), summing to 1.9 min.", "PBEsol+U single point (10 atoms, 144 k-points, spin-polarised): 29 s on 4 vCPUs (Intel Xeon).", "PBEsol+U search for the lowest filling of the orbitals (40 atoms, 9 k-points, spin-polarised, light settings): 81 s on 4 vCPUs (Intel Xeon).", "PBEsol+U relaxation, 2 runs (40 atoms, spin-polarised): 41 s (36 k-points, 3 steps) and 54 s (18 k-points, 7 steps) on 16 vCPUs (Intel Xeon).", "PBEsol+U single point with band energies (10 atoms, 144 k-points, bands at 62 k-points, spin-polarised): 25 s on 16 vCPUs (Intel Xeon).", "PBEsol+U single point with band energies, 2 runs (10 atoms, 144 k-points, spin-polarised): 20 s (bands at 7 k-points) and 38 s (bands at 15 k-points) on 4 vCPUs (Intel Xeon).", "PBEsol+U DFPT permittivity and Born charges with their ground state (10 atoms, 144 k-points, 10×10×10 k-mesh for the density and further k-points of its own for the field's response, spin-polarised): 2.0 min on 32 vCPUs (Intel Xeon).", "phono3py and FourPhonon, phonon Boltzmann transport with three-phonon scattering and randomly sampled four-phonon processes, after a fit of force constants to given forces (20 atoms, 405 three-phonon q-points): 3.6 min on 16 vCPUs (AMD EPYC).", "Together these used 89 vCPU-hours."]}}